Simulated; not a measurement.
{"formula": "RbF", "space_group": "Fm-3m", "property": "the volume at which its energy is least, and the bulk modulus", "method": {"name": "AFQMC on the volume, starting from the crystal as relaxed in r²SCAN", "program": "Our DFT code; VASP 6.6.1", "by_quantity": ["bulk modulus: AFQMC, under hydrostatic pressure; in a supercell of 8 atoms, carried to the infinite crystal by the RPA", "volume: AFQMC; in a supercell of 8 atoms, carried to the infinite crystal by the RPA"], "in_general": "Auxiliary-field quantum Monte Carlo (AFQMC), without a constraint, in a supercell of up to 168 electrons, carried to the infinite crystal by Hartree–Fock and the random-phase approximation (RPA). It takes three volumes, without vibrations. For twelve simple crystals its volumes lay 0.9% above the measurements in Goldzak et al. (2022) on average, and r²SCAN's 1.2%. Its bulk moduli missed by 2% (at most 8%), and r²SCAN's by 3%. Our DFT code does the random walk, with harder atomic datasets than a ground state's, at their own cutoff. VASP gives Hartree–Fock and the RPA. Our own scripts choose the supercells, extrapolate in the basis and the k-mesh, and add the parts.", "caveats": ["Our DFT code calculated the energy by auxiliary-field quantum Monte Carlo (AFQMC) at 20.25, 22.38 and 24.73 Å³ per atom, in a supercell of 8 atoms at one k-point, with a basis made from PBEsol's orbitals. VASP carried it to the infinite crystal by the random-phase approximation (RPA) on Hartree–Fock orbitals.", "The errors are judged from the walk's noise, and from our tests on other crystals against measurements and in larger supercells."]}, "notes": ["Our DFT code calculated the energy by auxiliary-field quantum Monte Carlo (AFQMC) at 20.25, 22.38 and 24.73 Å³ per atom, in a supercell of 8 atoms at one k-point, with a basis made from PBEsol's orbitals. VASP carried it to the infinite crystal by the random-phase approximation (RPA) on Hartree–Fock orbitals.", "The errors are judged from the walk's noise, and from our tests on other crystals against measurements and in larger supercells. The curve's shape is r²SCAN's: the volume takes only its slope from AFQMC, and the bulk modulus its curvature too."], "values": {"volume_by_AFQMC_in_Å³_per_atom": 22.06, "correction_by_AFQMC_to_the_volume_in_%": -1.4, "bulk_modulus_by_AFQMC_in_GPa": 27}, "structure": {"cell": {"a": 5.636}, "sites": [["Rb", "4a", 0, 0, 0], ["F", "4b", 0.5, 0.5, 0.5]], "relaxed_in": "r²SCAN", "starting_structure": "a measured one from the Crystallography Open Database"}, "notes_on_the_results": {"notes": ["Volume by AFQMC: 22.06 ± 0.28 Å³ per atom, with the atoms at rest, which is 1.4% smaller than r²SCAN's 22.38. That makes a = 5.609 ± 0.024 Å.", "Bulk modulus by AFQMC: 27 ± 4 GPa, at that volume. On the same path r²SCAN gives 30 GPa, at its own volume.", "From the smallest volume to the largest, AFQMC's energy changes by 8 meV per atom, and r²SCAN's by −4. Of AFQMC's, Hartree–Fock gives −71, the RPA's correlation 71 and the walk 8.", "Found in the same way, and set against r²SCAN's, the volume with Hartree–Fock alone is over 5% larger, and with the RPA on Hartree–Fock orbitals it is about 1% smaller."], "on_the_method": {"uncertainty_of_the_calculation": {"bulk modulus": "4.0 GPa", "volume": "0.28 Å³ per atom"}}}, "run_times": {"this_calculation": ["Our DFT code, PBEsol ground state (2 atoms, 80 k-points): 1 s on 4 vCPUs (Intel Xeon).", "Our DFT code, r²SCAN relaxation in a fixed cell, 3 runs (2 atoms, 1,024 k-points, 1 step): 2 s each on 4 vCPUs (Intel Xeon), summing to 6 s.", "Our DFT code, free-projection AFQMC energy with its PBEsol orbitals, 3 runs (8 atoms, 1 k-point, 56 correlated electrons, 182 orbitals): from 4.2 min (statistical error of 0.9 meV per atom) to 11 min (statistical error of 1.0 meV per atom) on 32 vCPUs (Intel Xeon), summing to 20 min."]}}